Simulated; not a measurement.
{"formula": "AcI2Br", "space_group": "Cmcm", "property": "relaxed structure and formation energy", "method": {"name": "r²SCAN+rVV10", "program": "our DFT code", "known_error": "On layered crystals in our tests, it missed measured formation enthalpies by 0.08 eV per atom and volumes by 1.9% on average."}, "notes": ["The values with spin–orbit coupling rest on a further run, with no atom moved. All the others leave it out. In our tests on six compounds, our DFT code and VASP differed by 0.01 eV per atom on average in the coupling's effect on the formation energy.", "The hull is built from a list of measured and predicted phases of these elements, in the same method. Most of those were relaxed by a learned potential and then loosely by DFT, which in a few left the potential's cell as it was.", "The formation energy is relative to fcc Ac, solid I₂ and solid Br₂.", "Our list of phases has no other structure of this formula, so none was compared.", "Actinium has no stable isotope, so this crystal is radioactive.", "The gap of a halide in r²SCAN+rVV10 is typically 25 to 35% too narrow, by our tests.", "With spin–orbit coupling a gap in r²SCAN+rVV10 is usually too narrow, so it needn't be nearer the real one than the gap without."], "structure": {"cell": {"a": 4.514, "b": 13.754, "c": 10.162}, "sites": [["Ac", "4c", 0, 0.2393, 0.25], ["I", "8f", 0, 0.1373, 0.5629], ["Br", "4c", 0, 0.5892, 0.25]], "relaxed_in": "r²SCAN+rVV10", "before_relaxation": {"source": "a calculated one from the Alexandria database", "space_group": "Cmcm", "cell": {"a": 4.56, "b": 15.651, "c": 10.224}, "sites": [["Ac", "4c", 0, 0.2421, 0.25], ["I", "8f", 0, 0.1489, 0.5626], ["Br", "4c", 0, 0.6123, 0.25]]}}, "values": {"formation_energy_eV_per_atom": -2.004, "energy_above_hull_meV_per_atom": 24, "cohesive_energy_eV_per_atom": 4.06, "band_gap_eV": 3.15, "gap_is_direct": false, "least_direct_gap_eV": 3.28, "density_g_per_cm3": 5.9, "volume_Å3_per_atom": 39.43, "magnetic_order": "none", "formation_energy_with_spin_orbit_eV_per_atom": -1.987, "band_gap_with_spin_orbit_eV": 2.91, "least_direct_gap_with_spin_orbit_eV": 3.11, "dimensions_of_bonding": 2, "is_polar": false, "nearest_neighbours_Å": {"Ac–Br": 3.06, "Ac–I": 3.4}, "neighbours": {"Ac": "2 Br at 3.06 Å (95° apart) and 6 I (4 at 3.40 and 2 at 3.48 Å)", "I": "3 Ac (2 at 3.40 and 1 at 3.48 Å)", "Br": "2 Ac at 3.06 Å (95° apart)"}, "lowest_mixture_of_other_formulas": [{"formula": "AcI3", "space_group": "P6_3/m", "share_of_atoms": 0.667, "formation_energy_eV_per_atom": -1.845, "structure_is_by_analogy": true}, {"formula": "AcBr3", "space_group": "P6_3/m", "share_of_atoms": 0.333, "formation_energy_eV_per_atom": -2.394, "structure_is_from": "the Materials Project"}], "energy_above_that_mixture_meV_per_atom": 24}, "notes_on_the_results": {"notes": ["DFT reaches this structure both by itself and after a learned potential has taken the relaxation's first steps. No distortion of lower symmetry was looked for, except any that an order of spins or orbitals brings, so the crystal may be unstable against one.", "Through its 6 I and 2 Br, Ac shares faces with 2 Ac, and edges with 4 Ac.", "The strongest bonds, judged by their lengths, form layers, and the shortest contact between those is I–I at 3.99 Å.", "No moments survive from a start with parallel spins.", "The band gap is indirect, from Γ to the zone-boundary point k = (0, 1, 0). The least direct gap lies at the zone-boundary point k = (0, 1, 0). Here k is in the reciprocal axes of the conventional cell."]}, "run_times": {"relaxation_and_ground_state": ["The learned potential PET-MAD, first guess at the structure, which DFT may not use (8 atoms): 12 s on 4 vCPUs (Intel Xeon).", "Our DFT code, r²SCAN+rVV10 single point, 3 runs (8 atoms): from 20 s (24 k-points) to 42 s (45 k-points, spin-polarised) on 4 vCPUs, summing to 99 s.", "Our DFT code, r²SCAN+rVV10 relaxation, 3 runs (8 atoms): from 75 s (24 k-points, 4 steps) to 1.8 min (45 k-points, 9 steps) on 4 vCPUs, summing to 4.7 min.", "Our DFT code, r²SCAN+rVV10 relaxation (8 atoms, 144 k-points, 2 steps): 15 s on 16 vCPUs (AMD EPYC).", "Our DFT code, r²SCAN+rVV10 single point with band energies (8 atoms, 45 k-points, bands at 62 k-points): 20 s on 16 vCPUs (Intel Xeon).", "Our DFT code, r²SCAN+rVV10 single point with band energies (8 atoms, 45 k-points, bands at 23 k-points): 28 s on 4 vCPUs (Intel Xeon).", "Our DFT code, r²SCAN+rVV10+SOC single point with band energies, 2 runs (8 atoms, 24 k-points): 42 s (bands at 12 k-points) and 4.8 min (with a search for the band edges over many further k-points) on 16 vCPUs (AMD EPYC).", "Together these used 2.1 vCPU-hours."]}}